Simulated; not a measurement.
{"formula": "C13H14Cl2N2Zn", "space_group": "P2_1/m", "property": "Bader charges", "method": {"name": "r²SCAN+rVV10, with Bader's analysis of the density", "program": "our DFT code", "known_error": "In our tests on over 100 crystals, our DFT code's and VASP's mean charges of an element differed by 0.01 e in the median, and by about 0.3 e at most, in perchlorates, where our DFT code's match a calculation with all the electrons."}, "notes": ["Sites are numbered by element in the order of the structure's list, and are given only where an element's atoms differ by 0.05 e or more.", "A Bader charge is not an oxidation state: in a salt it's usually smaller, and in an alloy it also counts how the atoms share the space.", "Our own script averages the atoms' charges, and gives any maximum of the density on a bond between two like atoms of a non-metal or metalloid to those atoms.", "The remaining notes are on the crystal's structure and ground state.", "The gap in r²SCAN+rVV10 is typically 20 to 30% too narrow, by our tests."], "structure": {"cell": {"a": 5.029, "b": 12.761, "c": 10.31, "beta": 93.26}, "sites": [["N", "4f", 0.2572, 0.1177, 0.2383], ["H", "2e", 0.0278, 0.25, 0.8368], ["H", "2e", 0.8882, 0.25, 0.676], ["H", "4f", 0.032, 0.1454, 0.0681], ["H", "4f", 0.1807, 0.5794, 0.4489], ["H", "4f", 0.2697, 0.0058, 0.9055], ["H", "4f", 0.2883, 0.1546, 0.6037], ["H", "4f", 0.4174, 0.1485, 0.7672], ["H", "4f", 0.4604, 0.079, 0.41], ["Zn", "2e", 0.4751, 0.25, 0.2182], ["C", "2e", 0.0767, 0.25, 0.7347], ["C", "4f", 0.0583, 0.094, 0.1515], ["C", "4f", 0.0694, 0.0555, 0.7251], ["C", "4f", 0.1089, 0.5092, 0.8333], ["C", "4f", 0.1412, 0.5306, 0.3638], ["C", "4f", 0.2341, 0.151, 0.7051], ["C", "4f", 0.2969, 0.056, 0.343], ["Cl", "2e", 0.5574, 0.25, 0.007], ["Cl", "2e", 0.7689, 0.25, 0.3899]], "relaxed_in": "r²SCAN+rVV10", "starting_structure": "a measured one from the Crystallography Open Database"}, "values": {"mean_charges_e": {"N": -1.36, "H": 0.06, "Zn": 1.19, "C": 0.16, "Cl": -0.7}, "charges_of_unlike_sites_e": {"H1": 0.03, "H2": 0.02, "H3": 0.1, "H4": 0.09, "H5": 0.08, "H6": 0.02, "H7": 0.04, "H8": 0.08, "C1": 0.03, "C2": 0.53, "C3": -0.01, "C4": -0.02, "C5": -0.03, "C6": 0.02, "C7": 0.51}, "mean_basin_volumes_Å3": {"N": 13.4, "H": 6.6, "Zn": 11.9, "C": 9.9, "Cl": 33.7}}, "ground_state": {"method": "r²SCAN+rVV10", "program": "our DFT code", "energy_above_hull_meV_per_atom": 150, "magnetic_order": "none"}, "notes_on_the_results": {"notes": ["The remaining notes are on the crystal's structure and ground state.", "Its volume ends 7% smaller than in the measured structure from which it began. The calculation leaves out thermal and zero-point expansion."]}, "run_times": {"this_property": ["Our DFT code, r²SCAN+rVV10 single point with Bader charges (64 atoms, 64 k-points): 35 s on 16 vCPUs (AMD EPYC)."]}}